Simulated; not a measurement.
{"material": "amorphous Zr₀.₇Ti₀.₃O₂ on 4H-SiC", "family": "amorphous insulators on GaN and silicon carbide", "design": {"channel": "4H-SiC", "host": "Zr", "guest": "Ti", "share": 0.3, "nitrogen": 0}, "what": "one periodic stack of amorphous Zr₀.₇Ti₀.₃O₂ and 4H-SiC(0001), with two interfaces", "formula": "Ti9Zr21C120H24O72Si120", "method": "Quenched from the melt with the learned potential PET-MAD, and partly relaxed in r²SCAN with the channel's inner planes held. The barriers use this stack's line-up, HSE06 edges for the channel, and dielectric-dependent PBE0 edges for the vibrating glass. The channel is two mirrored halves, whose backs are capped with hydrogen and face each other across a gap.", "check_against_measurements": {"summary": "Barriers for holes were compared with 18 photoemission values from three groups, mostly of simple oxides on GaN. A change of insulator within one group's values was 0.63 eV off, against 1.03 eV for predicting no change, but among the metal oxides alone it was hardly better than predicting no change. Barriers for electrons failed the same check (1.6 eV off, no better than no change), and oxynitrides, the interface's own dipole and the other properties are unchecked.", "properties": {"barrier for holes": {"bar": "missed, with an error in a change of 0.63 eV, where 0.5 was allowed and predicting no change gives 1.03", "least_change_taken_as_resolved": "0.65 eV"}}, "failed": {"barrier for electrons": "an error in a change of 1.63 eV, against a bar of 0.50 and 1.60 for predicting no change"}}, "known_limit": "Against 12 measured cases on GaN and SiC, ten of this method's conduction edges were within about 0.8 eV, as often high as low. MgO's was about 3 eV too low, and that of an oxide of Al and Ti 1.5 eV too high. So a change in the barrier for electrons between insulators was no better than predicting none.", "caveats": ["By our own rule, a cell is partly crystallised if its cations' strongest Bragg peak is over half a perfect crystal's. Glassy ones have 0.15 to 0.4 of it, and some lie between.", "The hybrid's gaps of these glasses can miss those of real films by about 2 eV either way. Silica's is 9.9 eV against a measured 8.9 (Afanas'ev and Stesmans, 2000), and MgO's barriers on GaN are 2.3 eV for holes and 0.1 for electrons, against a measured 1.2 and 2.8 (Supardan and colleagues, 2019)."], "quench_ps": 13.8, "partly_crystallised": false, "strongest_bragg_peak_of_the_cations": 0.26, "barriers_ev": {"electrons": 0.379, "holes": 1.458}, "r2scan_gap_at_one_k_point_ev": 1.784, "largest_force_left_ev_angstrom": 0.097, "structure_from_learned_potential": {"lattice_angstrom": [[9.228, 5.328, 0.0], [-9.228, 5.328, 0.0], [0.0, 0.0, 43.451]], "sites_fractional": [["Si", 0.998, 0.504, 0.6305], ["Si", 0.1669, 0.8374, 0.6304], ["Si", 0.0001, 0.0056, 0.6303], ["Si", 0.1668, 0.3346, 0.6306], ["Si", 0.3279, 0.6666, 0.6299], ["Si", 0.3313, 0.1658, 0.6307], ["Si", 0.5001, 0.5039, 0.6305], ["Si", 0.6651, 0.8366, 0.6301], ["Si", 0.4981, 0.0038, 0.6301], ["Si", 0.6649, 0.337, 0.6313], ["Si", 0.8323, 0.672, 0.6307], ["Si", 0.8328, 0.1709, 0.6321], ["C", 0.1643, 0.6694, 0.6158], ["C", 0.3326, 0.0018, 0.6154], ["C", 0.1672, 0.1691, 0.6159], ["C", 0.3325, 0.5021, 0.6163], ["C", 0.4966, 0.835, 0.6162], ["C", 0.4981, 0.3349, 0.6168], ["C", 0.6658, 0.6698, 0.6159], ["C", 0.8325, 0.0045, 0.6166], ["C", 0.6667, 0.1703, 0.617], ["C", 0.8308, 0.5032, 0.6166], ["C", 0.9998, 0.8373, 0.6165], ["C", 0.9993, 0.3358, 0.617], ["Si", 0.1663, 0.6672, 0.5726], ["Si", 0.3331, 0.0002, 0.5725], ["Si", 0.1668, 0.167, 0.5727], ["Si", 0.3332, 0.5002, 0.5728], ["Si", 0.4992, 0.8335, 0.5727], ["Si", 0.4996, 0.3334, 0.573], ["Si", 0.6665, 0.6671, 0.5727], ["Si", 0.8332, 0.0011, 0.573], ["Si", 0.6669, 0.1674, 0.5731], ["Si", 0.8327, 0.5005, 0.573], ["Si", 0.9999, 0.8339, 0.5729], ["Si", 0.9996, 0.3334, 0.5731], ["C", 0.1667, 0.5, 0.5584], ["C", 0.3333, 0.8333, 0.5584], ["C", 0.1667, 1.0, 0.5584], ["C", 0.3333, 0.3333, 0.5584], ["C", 0.5, 0.6667, 0.5584], ["C", 0.5, 0.1667, 0.5584], ["C", 0.6667, 0.5, 0.5584], ["C", 0.8333, 0.8333, 0.5584], ["C", 0.6667, 1.0, 0.5584], ["C", 0.8333, 0.3333, 0.5584], ["C", 0.0, 0.6667, 0.5584], ["C", 0.0, 0.1667, 0.5584], ["Si", 0.1667, 0.5, 0.5148], ["Si", 0.3333, 0.8333, 0.5148], ["Si", 0.1667, 1.0, 0.5148], ["Si", 0.3333, 0.3333, 0.5148], ["Si", 0.5, 0.6667, 0.5148], ["Si", 0.5, 0.1667, 0.5148], ["Si", 0.6667, 0.5, 0.5148], ["Si", 0.8333, 0.8333, 0.5148], ["Si", 0.6667, 1.0, 0.5148], ["Si", 0.8333, 0.3333, 0.5148], ["Si", 0.0, 0.6667, 0.5148], ["Si", 0.0, 0.1667, 0.5148], ["C", 0.1667, 0.6667, 0.5003], ["C", 0.3333, 0.0, 0.5003], ["C", 0.1667, 0.1667, 0.5003], ["C", 0.3333, 0.5, 0.5003], ["C", 0.5, 0.8333, 0.5003], ["C", 0.5, 0.3333, 0.5003], ["C", 0.6667, 0.6667, 0.5003], ["C", 0.8333, 0.0, 0.5003], ["C", 0.6667, 0.1667, 0.5003], ["C", 0.8333, 0.5, 0.5003], ["C", 0.0, 0.8333, 0.5003], ["C", 0.0, 0.3333, 0.5003], ["Si", 0.1667, 0.6667, 0.4568], ["Si", 0.3333, 0.0, 0.4568], ["Si", 0.1667, 0.1667, 0.4568], ["Si", 0.3333, 0.5, 0.4568], ["Si", 0.5, 0.8333, 0.4568], ["Si", 0.5, 0.3333, 0.4568], ["Si", 0.6667, 0.6667, 0.4568], ["Si", 0.8333, 0.0, 0.4568], ["Si", 0.6667, 0.1667, 0.4568], ["Si", 0.8333, 0.5, 0.4568], ["Si", 0.0, 0.8333, 0.4568], ["Si", 0.0, 0.3333, 0.4568], ["C", 1.0, 0.5, 0.4425], ["C", 0.1667, 0.8333, 0.4425], ["C", 0.0, 0.0, 0.4425], ["C", 0.1667, 0.3333, 0.4425], ["C", 0.3333, 0.6667, 0.4425], ["C", 0.3333, 0.1667, 0.4425], ["C", 0.5, 0.5, 0.4425], ["C", 0.6667, 0.8333, 0.4425], ["C", 0.5, 1.0, 0.4425], ["C", 0.6667, 0.3333, 0.4425], ["C", 0.8333, 0.6667, 0.4425], ["C", 0.8333, 0.1667, 0.4425], ["Si", 1.0, 0.5, 0.3989], ["Si", 0.1667, 0.8333, 0.3989], ["Si", 0.0, 0.0, 0.3989], ["Si", 0.1667, 0.3333, 0.3989], ["Si", 0.3333, 0.6667, 0.3989], ["Si", 0.3333, 0.1667, 0.3989], ["Si", 0.5, 0.5, 0.3989], ["Si", 0.6667, 0.8333, 0.3989], ["Si", 0.5, 1.0, 0.3989], ["Si", 0.6667, 0.3333, 0.3989], ["Si", 0.8333, 0.6667, 0.3989], ["Si", 0.8333, 0.1667, 0.3989], ["C", 0.1667, 0.6667, 0.3844], ["C", 0.3333, 0.0, 0.3844], ["C", 0.1667, 0.1667, 0.3844], ["C", 0.3333, 0.5, 0.3844], ["C", 0.5, 0.8333, 0.3844], ["C", 0.5, 0.3333, 0.3844], ["C", 0.6667, 0.6667, 0.3844], ["C", 0.8333, 0.0, 0.3844], ["C", 0.6667, 0.1667, 0.3844], ["C", 0.8333, 0.5, 0.3844], ["C", 0.0, 0.8333, 0.3844], ["C", 0.0, 0.3333, 0.3844], ["H", 0.1667, 0.6667, 0.3598], ["H", 0.3333, 0.0, 0.3598], ["H", 0.1667, 0.1667, 0.3598], ["H", 0.3333, 0.5, 0.3598], ["H", 0.5, 0.8333, 0.3598], ["H", 0.5, 0.3333, 0.3598], ["H", 0.6667, 0.6667, 0.3598], ["H", 0.8333, 0.0, 0.3598], ["H", 0.6667, 0.1667, 0.3598], ["H", 0.8333, 0.5, 0.3598], ["H", 0.0, 0.8333, 0.3598], ["H", 0.0, 0.3333, 0.3598], ["Si", 0.9991, 0.5006, 0.9995], ["Si", 0.1703, 0.8369, 0.0006], ["Si", 0.0014, 0.0009, 0.9992], ["Si", 0.1655, 0.3334, 0.999], ["Si", 0.3357, 0.6685, 0.9988], ["Si", 0.3332, 0.1689, 0.0], ["Si", 0.5005, 0.5053, 0.9986], ["Si", 0.6689, 0.8346, 0.9994], ["Si", 0.4969, 0.9983, 0.9994], ["Si", 0.665, 0.3338, 1.0], ["Si", 0.8341, 0.6665, 0.0012], ["Si", 0.8352, 0.1716, 0.9981], ["C", 0.1686, 0.6679, 0.0134], ["C", 0.3343, 0.0024, 0.0151], ["C", 0.1659, 0.1673, 0.0141], ["C", 0.3326, 0.5012, 0.0134], ["C", 0.5012, 0.8339, 0.0139], ["C", 0.5003, 0.3377, 0.0137], ["C", 0.6679, 0.6683, 0.0143], ["C", 0.8347, 0.003, 0.0129], ["C", 0.6659, 0.1664, 0.0134], ["C", 0.8323, 0.4993, 0.0146], ["C", 0.0015, 0.8349, 0.0144], ["C", 0.0003, 0.3351, 0.0142], ["Si", 0.1673, 0.6666, 0.0575], ["Si", 0.3336, 0.0005, 0.0581], ["Si", 0.1663, 0.1666, 0.0577], ["Si", 0.3331, 0.5002, 0.0574], ["Si", 0.5001, 0.8333, 0.0576], ["Si", 0.5001, 0.3345, 0.0575], ["Si", 0.6666, 0.6667, 0.0579], ["Si", 0.8337, 0.0008, 0.0573], ["Si", 0.6666, 0.1665, 0.0574], ["Si", 0.8329, 0.4995, 0.058], ["Si", 0.0005, 0.8341, 0.058], ["Si", 1.0, 0.3335, 0.0576], ["C", 0.1667, 0.5, 0.0723], ["C", 0.3333, 0.8333, 0.0723], ["C", 0.1667, 1.0, 0.0723], ["C", 0.3333, 0.3333, 0.0723], ["C", 0.5, 0.6667, 0.0723], ["C", 0.5, 0.1667, 0.0723], ["C", 0.6667, 0.5, 0.0723], ["C", 0.8333, 0.8333, 0.0723], ["C", 0.6667, 1.0, 0.0723], ["C", 0.8333, 0.3333, 0.0723], ["C", 0.0, 0.6667, 0.0723], ["C", 0.0, 0.1667, 0.0723], ["Si", 0.1667, 0.5, 0.1159], ["Si", 0.3333, 0.8333, 0.1159], ["Si", 0.1667, 1.0, 0.1159], ["Si", 0.3333, 0.3333, 0.1159], ["Si", 0.5, 0.6667, 0.1159], ["Si", 0.5, 0.1667, 0.1159], ["Si", 0.6667, 0.5, 0.1159], ["Si", 0.8333, 0.8333, 0.1159], ["Si", 0.6667, 1.0, 0.1159], ["Si", 0.8333, 0.3333, 0.1159], ["Si", 0.0, 0.6667, 0.1159], ["Si", 0.0, 0.1667, 0.1159], ["C", 0.1667, 0.6667, 0.1304], ["C", 0.3333, 0.0, 0.1304], ["C", 0.1667, 0.1667, 0.1304], ["C", 0.3333, 0.5, 0.1304], ["C", 0.5, 0.8333, 0.1304], ["C", 0.5, 0.3333, 0.1304], ["C", 0.6667, 0.6667, 0.1304], ["C", 0.8333, 0.0, 0.1304], ["C", 0.6667, 0.1667, 0.1304], ["C", 0.8333, 0.5, 0.1304], ["C", 0.0, 0.8333, 0.1304], ["C", 0.0, 0.3333, 0.1304], ["Si", 0.1667, 0.6667, 0.1739], ["Si", 0.3333, 0.0, 0.1739], ["Si", 0.1667, 0.1667, 0.1739], ["Si", 0.3333, 0.5, 0.1739], ["Si", 0.5, 0.8333, 0.1739], ["Si", 0.5, 0.3333, 0.1739], ["Si", 0.6667, 0.6667, 0.1739], ["Si", 0.8333, 0.0, 0.1739], ["Si", 0.6667, 0.1667, 0.1739], ["Si", 0.8333, 0.5, 0.1739], ["Si", 0.0, 0.8333, 0.1739], ["Si", 0.0, 0.3333, 0.1739], ["C", 1.0, 0.5, 0.1882], ["C", 0.1667, 0.8333, 0.1882], ["C", 0.0, 0.0, 0.1882], ["C", 0.1667, 0.3333, 0.1882], ["C", 0.3333, 0.6667, 0.1882], ["C", 0.3333, 0.1667, 0.1882], ["C", 0.5, 0.5, 0.1882], ["C", 0.6667, 0.8333, 0.1882], ["C", 0.5, 1.0, 0.1882], ["C", 0.6667, 0.3333, 0.1882], ["C", 0.8333, 0.6667, 0.1882], ["C", 0.8333, 0.1667, 0.1882], ["Si", 1.0, 0.5, 0.2318], ["Si", 0.1667, 0.8333, 0.2318], ["Si", 0.0, 0.0, 0.2318], ["Si", 0.1667, 0.3333, 0.2318], ["Si", 0.3333, 0.6667, 0.2318], ["Si", 0.3333, 0.1667, 0.2318], ["Si", 0.5, 0.5, 0.2318], ["Si", 0.6667, 0.8333, 0.2318], ["Si", 0.5, 1.0, 0.2318], ["Si", 0.6667, 0.3333, 0.2318], ["Si", 0.8333, 0.6667, 0.2318], ["Si", 0.8333, 0.1667, 0.2318], ["C", 0.1667, 0.6667, 0.2463], ["C", 0.3333, 0.0, 0.2463], ["C", 0.1667, 0.1667, 0.2463], ["C", 0.3333, 0.5, 0.2463], ["C", 0.5, 0.8333, 0.2463], ["C", 0.5, 0.3333, 0.2463], ["C", 0.6667, 0.6667, 0.2463], ["C", 0.8333, 0.0, 0.2463], ["C", 0.6667, 0.1667, 0.2463], ["C", 0.8333, 0.5, 0.2463], ["C", 0.0, 0.8333, 0.2463], ["C", 0.0, 0.3333, 0.2463], ["H", 0.1667, 0.6667, 0.2709], ["H", 0.3333, 0.0, 0.2709], ["H", 0.1667, 0.1667, 0.2709], ["H", 0.3333, 0.5, 0.2709], ["H", 0.5, 0.8333, 0.2709], ["H", 0.5, 0.3333, 0.2709], ["H", 0.6667, 0.6667, 0.2709], ["H", 0.8333, 0.0, 0.2709], ["H", 0.6667, 0.1667, 0.2709], ["H", 0.8333, 0.5, 0.2709], ["H", 0.0, 0.8333, 0.2709], ["H", 0.0, 0.3333, 0.2709], ["Zr", 0.5932, 0.8658, 0.8188], ["O", 0.8279, 0.6825, 0.6684], ["O", 0.5364, 0.9695, 0.8473], ["Zr", 0.7911, 0.6447, 0.809], ["O", 0.5146, 0.8466, 0.9117], ["O", 0.0019, 0.7166, 0.7173], ["Zr", 0.5913, 0.4671, 0.8805], ["Zr", 0.9436, 0.8631, 0.702], ["O", 0.986, 0.5812, 0.8507], ["Zr", 0.6897, 0.2114, 0.704], ["O", 0.7797, 0.9686, 0.8457], ["O", 0.3912, 0.2701, 0.7771], ["O", 0.5022, 0.5328, 0.9611], ["O", 0.6616, 0.3257, 0.9617], ["O", 0.7531, 0.7276, 0.7244], ["O", 0.0726, 0.7198, 0.9139], ["O", 0.0745, 0.119, 0.8424], ["O", 0.1172, 0.1225, 0.9018], ["O", 0.4671, 0.6705, 0.7213], ["O", 0.0703, 0.5973, 0.7549], ["Zr", 0.0101, 0.1825, 0.9311], ["O", 0.8743, 0.266, 0.729], ["O", 0.6653, 0.3411, 0.6694], ["O", 0.3514, 0.6804, 0.9599], ["O", 0.7532, 0.4059, 0.7254], ["Ti", 0.4677, 0.9893, 0.758], ["Zr", 0.5399, 0.2799, 0.8047], ["Zr", 0.3325, 0.5409, 0.8659], ["O", 0.0863, 0.1452, 0.7806], ["Zr", 0.4772, 0.1497, 0.9347], ["O", 0.2848, 0.9391, 0.7719], ["Zr", 0.2934, 0.7933, 0.9246], ["O", 0.1118, 0.9067, 0.8648], ["O", 0.1349, 0.417, 0.8445], ["Ti", 0.988, 0.7195, 0.8761], ["O", 0.4632, 0.6709, 0.8351], ["Ti", 0.2211, 0.1544, 0.7579], ["O", 0.9792, 0.3439, 0.905], ["Ti", 0.9909, 0.813, 0.9416], ["O", 0.6273, 0.4635, 0.8342], ["O", 0.9551, 0.3313, 0.7876], ["Ti", 0.8962, 0.4182, 0.7628], ["O", 0.3184, 0.6622, 0.6682], ["Ti", 0.9829, 0.4097, 0.8631], ["O", 0.4959, 0.008, 0.6683], ["Zr", 0.949, 0.1667, 0.8144], ["Zr", 0.7093, 0.8705, 0.7528], ["O", 0.2573, 0.6321, 0.8953], ["O", 0.8991, 0.8079, 0.9067], ["O", 0.8476, 0.186, 0.9603], ["O", 0.1741, 0.8449, 0.6683], ["Ti", 0.1056, 0.7903, 0.757], ["Zr", 0.6532, 0.0188, 0.8859], ["O", 0.3433, 0.9895, 0.9055], ["Zr", 0.0102, 0.222, 0.7055], ["O", 0.9736, 0.7767, 0.7824], ["O", 0.1709, 0.8397, 0.9626], ["Ti", 0.31, 0.0078, 0.697], ["Zr", 0.8345, 0.3801, 0.9304], ["O", 0.5299, 0.604, 0.8987], ["O", 0.0011, 0.5167, 0.6677], ["O", 0.6844, 0.7308, 0.7893], ["O", 0.1502, 0.4587, 0.7144], ["O", 0.8352, 0.1823, 0.6706], ["O", 0.1554, 0.3193, 0.9616], ["O", 0.9002, 0.0099, 0.7248], ["O", 0.1579, 0.9829, 0.7255], ["O", 0.8389, 0.7375, 0.851], ["O", 0.4722, 0.1185, 0.7211], ["O", 0.6242, 0.9914, 0.7245], ["O", 0.3263, 0.1435, 0.6683], ["O", 0.3422, 0.1721, 0.9629], ["O", 0.7823, 0.4883, 0.8986], ["O", 0.6681, 0.1847, 0.9104], ["O", 0.3123, 0.8329, 0.7163], ["O", 0.5866, 0.1459, 0.7794], ["O", 0.8381, 0.0333, 0.9034], ["Zr", 0.9365, 0.9624, 0.8719], ["O", 0.6639, 0.8228, 0.9613], ["O", 0.2053, 0.2558, 0.7244], ["Zr", 0.4959, 0.8285, 0.6945], ["O", 0.1719, 0.3296, 0.6681], ["O", 0.6548, 0.8393, 0.6673], ["O", 0.772, 0.4586, 0.7865], ["Ti", 0.5197, 0.6886, 0.9375], ["Zr", 0.2823, 0.1421, 0.8708], ["O", 0.4695, 0.2733, 0.8993], ["O", 0.8463, 0.2467, 0.8463], ["O", 0.4772, 0.9896, 0.9619], ["Zr", 0.3481, 0.4635, 0.7042], ["O", 0.4092, 0.1545, 0.8363], ["O", 0.9855, 0.4974, 0.9622], ["O", 0.7885, 0.0133, 0.7871], ["O", 0.3613, 0.3678, 0.8635], ["O", 0.4969, 0.4325, 0.7241], ["Zr", 0.6797, 0.5236, 0.7039], ["O", 0.9992, 0.0147, 0.6679], ["Zr", 0.1306, 0.6291, 0.7025], ["O", 0.5036, 0.5062, 0.6682], ["O", 0.001, 0.992, 0.9605], ["O", 0.513, 0.8543, 0.7743], ["O", 0.8453, 0.6716, 0.9631]]}, "structure_after_r2scan": {"lattice_angstrom": [[9.228, 5.328, 0.0], [-9.228, 5.328, 0.0], [0.0, 0.0, 43.451]], "sites_fractional": [["Si", 0.9983, 0.5015, 0.6307], ["Si", 0.1662, 0.8351, 0.6307], ["Si", 0.0003, 0.0037, 0.6307], ["Si", 0.1675, 0.3321, 0.6307], ["Si", 0.328, 0.6636, 0.6299], ["Si", 0.3318, 0.1637, 0.6312], ["Si", 0.5008, 0.5013, 0.6305], ["Si", 0.6667, 0.8343, 0.6302], ["Si", 0.4986, 0.0018, 0.6302], ["Si", 0.6654, 0.3346, 0.6314], ["Si", 0.8328, 0.6694, 0.6308], ["Si", 0.8333, 0.1685, 0.6319], ["C", 0.1646, 0.6676, 0.6161], ["C", 0.3328, 0.9997, 0.6158], ["C", 0.1676, 0.1669, 0.6162], ["C", 0.3331, 0.4999, 0.6164], ["C", 0.4974, 0.833, 0.6166], ["C", 0.4985, 0.3327, 0.617], ["C", 0.6664, 0.6676, 0.616], ["C", 0.8331, 0.0025, 0.6166], ["C", 0.6669, 0.1682, 0.6171], ["C", 0.8314, 0.501, 0.6167], ["C", 0.9998, 0.8355, 0.6167], ["C", 0.0, 0.334, 0.6171], ["Si", 0.1662, 0.6669, 0.5727], ["Si", 0.3331, 0.9998, 0.5726], ["Si", 0.167, 0.1665, 0.5728], ["Si", 0.3333, 0.4998, 0.5728], ["Si", 0.4992, 0.8331, 0.5728], ["Si", 0.4996, 0.3329, 0.5731], ["Si", 0.6666, 0.6667, 0.5727], ["Si", 0.8334, 0.0007, 0.573], ["Si", 0.6669, 0.167, 0.5731], ["Si", 0.8327, 0.5001, 0.573], ["Si", 0.9999, 0.8337, 0.573], ["Si", 0.9998, 0.3331, 0.5732], ["C", 0.1667, 0.5, 0.5584], ["C", 0.3333, 0.8333, 0.5584], ["C", 0.1667, 1.0, 0.5584], ["C", 0.3333, 0.3333, 0.5584], ["C", 0.5, 0.6667, 0.5584], ["C", 0.5, 0.1667, 0.5584], ["C", 0.6667, 0.5, 0.5584], ["C", 0.8333, 0.8333, 0.5584], ["C", 0.6667, 1.0, 0.5584], ["C", 0.8333, 0.3333, 0.5584], ["C", 0.0, 0.6667, 0.5584], ["C", 0.0, 0.1667, 0.5584], ["Si", 0.1667, 0.5, 0.5148], ["Si", 0.3333, 0.8333, 0.5148], ["Si", 0.1667, 1.0, 0.5148], ["Si", 0.3333, 0.3333, 0.5148], ["Si", 0.5, 0.6667, 0.5148], ["Si", 0.5, 0.1667, 0.5148], ["Si", 0.6667, 0.5, 0.5148], ["Si", 0.8333, 0.8333, 0.5148], ["Si", 0.6667, 1.0, 0.5148], ["Si", 0.8333, 0.3333, 0.5148], ["Si", 0.0, 0.6667, 0.5148], ["Si", 0.0, 0.1667, 0.5148], ["C", 0.1667, 0.6667, 0.5003], ["C", 0.3333, 0.0, 0.5003], ["C", 0.1667, 0.1667, 0.5003], ["C", 0.3333, 0.5, 0.5003], ["C", 0.5, 0.8333, 0.5003], ["C", 0.5, 0.3333, 0.5003], ["C", 0.6667, 0.6667, 0.5003], ["C", 0.8333, 0.0, 0.5003], ["C", 0.6667, 0.1667, 0.5003], ["C", 0.8333, 0.5, 0.5003], ["C", 0.0, 0.8333, 0.5003], ["C", 0.0, 0.3333, 0.5003], ["Si", 0.1667, 0.6667, 0.4568], ["Si", 0.3333, 0.0, 0.4568], ["Si", 0.1667, 0.1667, 0.4568], ["Si", 0.3333, 0.5, 0.4568], ["Si", 0.5, 0.8333, 0.4568], ["Si", 0.5, 0.3333, 0.4568], ["Si", 0.6667, 0.6667, 0.4568], ["Si", 0.8333, 0.0, 0.4568], ["Si", 0.6667, 0.1667, 0.4568], ["Si", 0.8333, 0.5, 0.4568], ["Si", 0.0, 0.8333, 0.4568], ["Si", 0.0, 0.3333, 0.4568], ["C", 1.0, 0.5, 0.4425], ["C", 0.1667, 0.8333, 0.4425], ["C", 0.0, 0.0, 0.4425], ["C", 0.1667, 0.3333, 0.4425], ["C", 0.3333, 0.6667, 0.4425], ["C", 0.3333, 0.1667, 0.4425], ["C", 0.5, 0.5, 0.4425], ["C", 0.6667, 0.8333, 0.4425], ["C", 0.5, 1.0, 0.4425], ["C", 0.6667, 0.3333, 0.4425], ["C", 0.8333, 0.6667, 0.4425], ["C", 0.8333, 0.1667, 0.4425], ["Si", 1.0, 0.5, 0.3989], ["Si", 0.1667, 0.8333, 0.3989], ["Si", 0.0, 0.0, 0.3989], ["Si", 0.1667, 0.3333, 0.3989], ["Si", 0.3333, 0.6667, 0.3989], ["Si", 0.3333, 0.1667, 0.3989], ["Si", 0.5, 0.5, 0.3989], ["Si", 0.6667, 0.8333, 0.3989], ["Si", 0.5, 1.0, 0.3989], ["Si", 0.6667, 0.3333, 0.3989], ["Si", 0.8333, 0.6667, 0.3989], ["Si", 0.8333, 0.1667, 0.3989], ["C", 0.1667, 0.6667, 0.3844], ["C", 0.3333, 0.0, 0.3844], ["C", 0.1667, 0.1667, 0.3844], ["C", 0.3333, 0.5, 0.3844], ["C", 0.5, 0.8333, 0.3844], ["C", 0.5, 0.3333, 0.3844], ["C", 0.6667, 0.6667, 0.3844], ["C", 0.8333, 0.0, 0.3844], ["C", 0.6667, 0.1667, 0.3844], ["C", 0.8333, 0.5, 0.3844], ["C", 0.0, 0.8333, 0.3844], ["C", 0.0, 0.3333, 0.3844], ["H", 0.1667, 0.6667, 0.3598], ["H", 0.3333, 0.0, 0.3598], ["H", 0.1667, 0.1667, 0.3598], ["H", 0.3333, 0.5, 0.3598], ["H", 0.5, 0.8333, 0.3598], ["H", 0.5, 0.3333, 0.3598], ["H", 0.6667, 0.6667, 0.3598], ["H", 0.8333, 0.0, 0.3598], ["H", 0.6667, 0.1667, 0.3598], ["H", 0.8333, 0.5, 0.3598], ["H", 0.0, 0.8333, 0.3598], ["H", 0.0, 0.3333, 0.3598], ["Si", 0.9988, 0.4979, 0.9999], ["Si", 0.1701, 0.8344, 0.001], ["Si", 0.0012, 0.9981, 0.9997], ["Si", 0.1653, 0.3306, 0.9993], ["Si", 0.3359, 0.6663, 0.9994], ["Si", 0.3336, 0.1664, 0.0003], ["Si", 0.5003, 0.5025, 0.9992], ["Si", 0.6682, 0.8317, 0.9998], ["Si", 0.497, 0.996, 0.9998], ["Si", 0.6653, 0.3312, 0.0001], ["Si", 0.8342, 0.6646, 0.0015], ["Si", 0.8355, 0.1688, 0.9985], ["C", 0.1683, 0.6656, 0.0135], ["C", 0.3342, 0.0002, 0.0153], ["C", 0.1663, 0.165, 0.0142], ["C", 0.3323, 0.4987, 0.0136], ["C", 0.5013, 0.832, 0.0142], ["C", 0.5007, 0.3354, 0.0138], ["C", 0.6681, 0.6662, 0.0146], ["C", 0.8345, 0.0004, 0.0131], ["C", 0.6663, 0.1643, 0.0135], ["C", 0.8322, 0.4974, 0.0147], ["C", 0.0015, 0.8328, 0.0148], ["C", 0.0006, 0.3331, 0.0144], ["Si", 0.1672, 0.6661, 0.0576], ["Si", 0.3334, 0.0, 0.0581], ["Si", 0.1663, 0.1661, 0.0577], ["Si", 0.3328, 0.4996, 0.0575], ["Si", 0.5002, 0.8331, 0.0577], ["Si", 0.5002, 0.3341, 0.0576], ["Si", 0.6666, 0.6663, 0.0579], ["Si", 0.8335, 0.0003, 0.0573], ["Si", 0.6667, 0.166, 0.0574], ["Si", 0.8327, 0.4991, 0.058], ["Si", 0.0005, 0.8337, 0.0581], ["Si", 1.0, 0.3331, 0.0576], ["C", 0.1667, 0.5, 0.0723], ["C", 0.3333, 0.8333, 0.0723], ["C", 0.1667, 1.0, 0.0723], ["C", 0.3333, 0.3333, 0.0723], ["C", 0.5, 0.6667, 0.0723], ["C", 0.5, 0.1667, 0.0723], ["C", 0.6667, 0.5, 0.0723], ["C", 0.8333, 0.8333, 0.0723], ["C", 0.6667, 1.0, 0.0723], ["C", 0.8333, 0.3333, 0.0723], ["C", 0.0, 0.6667, 0.0723], ["C", 0.0, 0.1667, 0.0723], ["Si", 0.1667, 0.5, 0.1159], ["Si", 0.3333, 0.8333, 0.1159], ["Si", 0.1667, 1.0, 0.1159], ["Si", 0.3333, 0.3333, 0.1159], ["Si", 0.5, 0.6667, 0.1159], ["Si", 0.5, 0.1667, 0.1159], ["Si", 0.6667, 0.5, 0.1159], ["Si", 0.8333, 0.8333, 0.1159], ["Si", 0.6667, 1.0, 0.1159], ["Si", 0.8333, 0.3333, 0.1159], ["Si", 0.0, 0.6667, 0.1159], ["Si", 0.0, 0.1667, 0.1159], ["C", 0.1667, 0.6667, 0.1304], ["C", 0.3333, 0.0, 0.1304], ["C", 0.1667, 0.1667, 0.1304], ["C", 0.3333, 0.5, 0.1304], ["C", 0.5, 0.8333, 0.1304], ["C", 0.5, 0.3333, 0.1304], ["C", 0.6667, 0.6667, 0.1304], ["C", 0.8333, 0.0, 0.1304], ["C", 0.6667, 0.1667, 0.1304], ["C", 0.8333, 0.5, 0.1304], ["C", 0.0, 0.8333, 0.1304], ["C", 0.0, 0.3333, 0.1304], ["Si", 0.1667, 0.6667, 0.1739], ["Si", 0.3333, 0.0, 0.1739], ["Si", 0.1667, 0.1667, 0.1739], ["Si", 0.3333, 0.5, 0.1739], ["Si", 0.5, 0.8333, 0.1739], ["Si", 0.5, 0.3333, 0.1739], ["Si", 0.6667, 0.6667, 0.1739], ["Si", 0.8333, 0.0, 0.1739], ["Si", 0.6667, 0.1667, 0.1739], ["Si", 0.8333, 0.5, 0.1739], ["Si", 0.0, 0.8333, 0.1739], ["Si", 0.0, 0.3333, 0.1739], ["C", 1.0, 0.5, 0.1882], ["C", 0.1667, 0.8333, 0.1882], ["C", 0.0, 0.0, 0.1882], ["C", 0.1667, 0.3333, 0.1882], ["C", 0.3333, 0.6667, 0.1882], ["C", 0.3333, 0.1667, 0.1882], ["C", 0.5, 0.5, 0.1882], ["C", 0.6667, 0.8333, 0.1882], ["C", 0.5, 1.0, 0.1882], ["C", 0.6667, 0.3333, 0.1882], ["C", 0.8333, 0.6667, 0.1882], ["C", 0.8333, 0.1667, 0.1882], ["Si", 1.0, 0.5, 0.2318], ["Si", 0.1667, 0.8333, 0.2318], ["Si", 0.0, 0.0, 0.2318], ["Si", 0.1667, 0.3333, 0.2318], ["Si", 0.3333, 0.6667, 0.2318], ["Si", 0.3333, 0.1667, 0.2318], ["Si", 0.5, 0.5, 0.2318], ["Si", 0.6667, 0.8333, 0.2318], ["Si", 0.5, 1.0, 0.2318], ["Si", 0.6667, 0.3333, 0.2318], ["Si", 0.8333, 0.6667, 0.2318], ["Si", 0.8333, 0.1667, 0.2318], ["C", 0.1667, 0.6667, 0.2463], ["C", 0.3333, 0.0, 0.2463], ["C", 0.1667, 0.1667, 0.2463], ["C", 0.3333, 0.5, 0.2463], ["C", 0.5, 0.8333, 0.2463], ["C", 0.5, 0.3333, 0.2463], ["C", 0.6667, 0.6667, 0.2463], ["C", 0.8333, 0.0, 0.2463], ["C", 0.6667, 0.1667, 0.2463], ["C", 0.8333, 0.5, 0.2463], ["C", 0.0, 0.8333, 0.2463], ["C", 0.0, 0.3333, 0.2463], ["H", 0.1667, 0.6667, 0.2709], ["H", 0.3333, 0.0, 0.2709], ["H", 0.1667, 0.1667, 0.2709], ["H", 0.3333, 0.5, 0.2709], ["H", 0.5, 0.8333, 0.2709], ["H", 0.5, 0.3333, 0.2709], ["H", 0.6667, 0.6667, 0.2709], ["H", 0.8333, 0.0, 0.2709], ["H", 0.6667, 0.1667, 0.2709], ["H", 0.8333, 0.5, 0.2709], ["H", 0.0, 0.8333, 0.2709], ["H", 0.0, 0.3333, 0.2709], ["Zr", 0.6002, 0.8568, 0.8181], ["O", 0.8309, 0.6773, 0.6686], ["O", 0.5432, 0.9591, 0.8471], ["Zr", 0.7899, 0.6309, 0.809], ["O", 0.5173, 0.8421, 0.9121], ["O", 0.0077, 0.7099, 0.7182], ["Zr", 0.5942, 0.4601, 0.8803], ["Zr", 0.9495, 0.8545, 0.7014], ["O", 0.9887, 0.5678, 0.8527], ["Zr", 0.6901, 0.2033, 0.7036], ["O", 0.789, 0.958, 0.8441], ["O", 0.3919, 0.2526, 0.7765], ["O", 0.5013, 0.5278, 0.9618], ["O", 0.6624, 0.3207, 0.9618], ["O", 0.7601, 0.7182, 0.7244], ["O", 0.0735, 0.7127, 0.9144], ["O", 0.0812, 0.1132, 0.8436], ["O", 0.1187, 0.1114, 0.9029], ["O", 0.473, 0.6665, 0.7207], ["O", 0.0697, 0.5828, 0.7555], ["Zr", 0.0116, 0.1739, 0.9317], ["O", 0.875, 0.2553, 0.7288], ["O", 0.6655, 0.3362, 0.6696], ["O", 0.352, 0.6765, 0.9606], ["O", 0.7499, 0.3943, 0.7256], ["Ti", 0.4706, 0.9743, 0.7579], ["Zr", 0.5416, 0.2657, 0.8043], ["Zr", 0.3395, 0.5373, 0.8664], ["O", 0.0898, 0.1323, 0.7813], ["Zr", 0.4765, 0.1449, 0.9347], ["O", 0.2884, 0.9146, 0.7729], ["Zr", 0.2951, 0.7874, 0.9251], ["O", 0.1122, 0.8971, 0.8654], ["O", 0.1423, 0.412, 0.8452], ["Ti", 0.988, 0.7088, 0.8764], ["O", 0.4778, 0.6644, 0.8362], ["Ti", 0.2219, 0.1471, 0.7567], ["O", 0.9818, 0.3358, 0.9057], ["Ti", 0.9932, 0.8093, 0.9418], ["O", 0.628, 0.4502, 0.8339], ["O", 0.9553, 0.3192, 0.7883], ["Ti", 0.8962, 0.4034, 0.7627], ["O", 0.3182, 0.6572, 0.6683], ["Ti", 0.9878, 0.397, 0.8636], ["O", 0.4966, 0.0047, 0.6687], ["Zr", 0.9508, 0.152, 0.8142], ["Zr", 0.7125, 0.8589, 0.7517], ["O", 0.2626, 0.6223, 0.8972], ["O", 0.8989, 0.7979, 0.9068], ["O", 0.8487, 0.1808, 0.9606], ["O", 0.1704, 0.8414, 0.6688], ["Ti", 0.1074, 0.775, 0.7583], ["Zr", 0.6566, 0.0131, 0.8861], ["O", 0.343, 0.9813, 0.9063], ["Zr", 0.0099, 0.2112, 0.7045], ["O", 0.9799, 0.7637, 0.7848], ["O", 0.1696, 0.8348, 0.963], ["Ti", 0.3154, 0.0039, 0.6968], ["Zr", 0.8358, 0.3724, 0.931], ["O", 0.532, 0.5951, 0.8996], ["O", 0.0008, 0.5109, 0.668], ["O", 0.6902, 0.7214, 0.7886], ["O", 0.1535, 0.4536, 0.7149], ["O", 0.8349, 0.1764, 0.6705], ["O", 0.154, 0.3134, 0.962], ["O", 0.906, 0.0007, 0.7249], ["O", 0.1653, 0.9779, 0.7262], ["O", 0.8378, 0.7223, 0.8513], ["O", 0.4748, 0.1105, 0.7218], ["O", 0.6266, 0.9822, 0.7243], ["O", 0.3289, 0.1419, 0.6689], ["O", 0.343, 0.1671, 0.9632], ["O", 0.7818, 0.4812, 0.8996], ["O", 0.6687, 0.1768, 0.9108], ["O", 0.316, 0.8262, 0.7157], ["O", 0.5872, 0.1276, 0.7805], ["O", 0.8398, 0.0236, 0.9032], ["Zr", 0.9385, 0.9512, 0.872], ["O", 0.6621, 0.8173, 0.9619], ["O", 0.2047, 0.2505, 0.7243], ["Zr", 0.499, 0.8228, 0.6936], ["O", 0.1735, 0.3258, 0.6682], ["O", 0.6601, 0.8357, 0.6675], ["O", 0.7724, 0.443, 0.787], ["Ti", 0.5196, 0.6817, 0.938], ["Zr", 0.2803, 0.1369, 0.87], ["O", 0.4699, 0.2671, 0.8994], ["O", 0.8517, 0.2312, 0.8473], ["O", 0.4773, 0.9861, 0.9623], ["Zr", 0.3492, 0.458, 0.7039], ["O", 0.4136, 0.1466, 0.8369], ["O", 0.9836, 0.4923, 0.9626], ["O", 0.792, 0.0024, 0.7862], ["O", 0.3629, 0.362, 0.8641], ["O", 0.4975, 0.4263, 0.7244], ["Zr", 0.6783, 0.5132, 0.7032], ["O", 0.0007, 0.0124, 0.6684], ["Zr", 0.1333, 0.6222, 0.7021], ["O", 0.5051, 0.5022, 0.6684], ["O", 0.9999, 0.9869, 0.9611], ["O", 0.5163, 0.8401, 0.7739], ["O", 0.8473, 0.6704, 0.9635]]}, "definitions": "The barrier for holes is the channel's valence edge less the insulator's, and that for electrons is the insulator's conduction edge less the channel's. By our own rule, the glass's valence edge passes over one filled level for every 20 anions, which in oxides usually puts it 0.2 to 0.7 eV under the highest, and with nitrogen can put it further. Its conduction edge passes over up to as many empty levels that are spread over fewer than ten atoms.", "run_times": ["r²SCAN and HSE06 on the channel's crystal (8 atoms): 8 s on 16 vCPUs (Intel Xeon).", "melt, quench and vibrations of the glass with PET-MAD, 6 runs (99 atoms): 1,515 to 1,631 s each on 4 vCPUs (AMD EPYC).", "r²SCAN relaxation of the glass in the DFT code, 6 runs (99 atoms): 95 to 451 s each on 16 vCPUs (AMD EPYC, Intel Xeon).", "levels of the glass in the DFT code, once with HSE06 and twice with dielectric-dependent PBE0, 6 runs (99 atoms): 178 to 382 s each on 16 vCPUs (AMD EPYC, Intel Xeon).", "melt and quench of the insulator on the channel with PET-MAD, 10 runs (270 atoms): 602 to 2,351 s each on 16 vCPUs (AMD EPYC, Intel Xeon).", "r²SCAN relaxation of the stack in the DFT code, 10 runs (366 atoms): 251 to 427 s each on 16 vCPUs (Intel Xeon)."]}